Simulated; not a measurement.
{"formula": "ZnSnAs2", "space_group": "I-42d", "property": "the electronic and static permittivities, Born charges and optical vibrations at Γ", "method": {"name": "the dielectric response, starting from the crystal as relaxed in r²SCAN", "program": "our DFT code", "as_run": ["Our DFT code calculated the response to a field and the vibrations at Γ by perturbation theory in r²SCAN, for the relaxed crystal. The k-mesh may be coarse for the vibrations. It wasn't refined further, since a small error in their forces would change the static permittivity by under 4%."], "in_general": "Perturbation theory gives the electronic permittivity and, except in most magnets, the Born charges. Where it can't take the ground state's functional, another stands in. Harmonic vibrations give the ions' part. Against measurements, r²SCAN's electronic permittivity was typically 5% off (HSE06's 2%), at worst 31% high or 66% low, and the top frequency 3%. Across 120 crystals, r²SCAN's static permittivity was typically 4% off below 20, and 21% above. Our DFT code gives the electrons' response and force constants. A repeat uses VASP. Our own scripts take slopes where runs give only forces or Berry phases, impose symmetry and sum rules, find the modes, and apply Gonze and Lee's formulas.", "caveats": ["In our tests r²SCAN's ε∞ was 7% above measurement in GaAs, but 29% in Cu₂O, whose band edge has d states."]}, "notes": ["Our DFT code calculated the response to a field and the vibrations at Γ by perturbation theory in r²SCAN, for the relaxed crystal. The k-mesh may be coarse for the vibrations. It wasn't refined further, since a small error in their forces would change the static permittivity by under 4%."], "caution": "Some of these results are doubtful; see the notes after them.", "structure": {"cell": {"a": 5.864, "c": 11.765}, "sites": [["Zn", "4a", 0, 0, 0], ["Sn", "4b", 0, 0, 0.5], ["As", "8d", 0.2268, 0.25, 0.125]], "relaxed_in": "r²SCAN", "starting_structure": "a measured one from the Crystallography Open Database"}, "values": {"electronic_permittivity": null, "static_permittivity": null, "refractive_index": null, "birefringence": null, "lowest_optical_vibration_at_Γ_in_cm⁻¹": null, "highest_vibration_at_Γ_without_the_longitudinal_shift_in_cm⁻¹": null, "highest_vibration_at_Γ_with_the_longitudinal_shift_in_cm⁻¹": null}, "notes_on_the_results": {"notes": ["This tool's values are printed only as calculated, and are too unsure to count as results. The response to a field didn't converge with the k-points. Our DFT code puts the error of ε∞ at 6.7.", "Electronic permittivity ε∞, with the ions held: 14.01 in the plane of a and b and 14.08 along c, with a mean of 14.03. Well below the gap and above the vibrations, the mean gives a refractive index of 3.746, and the birefringence is 0.010, with the higher index for a field along c. In r²SCAN, whose gaps are usually too narrow, the least direct gap is only 0.33 eV, so the index and the figures that follow from it may be too large. In our tests r²SCAN's ε∞ was 7% above measurement in GaAs, but 29% in Cu₂O, whose band edge has d states.", "Born charges in e, as means over directions: Zn +1.91, Sn +2.35, As −2.13 (principal values −2.38, −2.04 and −1.97).", "Static permittivity, with the ions free and the cell held: 16.1 in the plane of a and b and 16.4 along c, with a mean of 16.2. Of the 2.16 that the ions add to the mean, 1.26 comes from the vibration at 229 cm⁻¹ (kinetic energy 56% As, 32% Sn and 12% Zn), 0.55 from that at 228 cm⁻¹ (61% As and 32% Sn) and 0.18 from that at 236 cm⁻¹ (64% As and 35% Zn). The polar vibrations' mean frequency, weighted by what each adds and taken over inverse squares, is 229 cm⁻¹. That leaves out those under 220 cm⁻¹, which together add only 0.10.", "Optical vibrations at Γ, without the longitudinal shift, in cm⁻¹: 66* (×2), 82*, 87, 92* (×2), 165* (×2), 183, 184, 190, 202, 220* (×2), 223* (×2), 228*, 229* (×2), 233, 236*. Those marked * are infrared-active. The lowest one's kinetic energy is 36% As, 33% Sn and 30% Zn, and the highest one's 64% As and 35% Zn. With the field that a long polar wave brings, the highest frequency in any direction is 248 cm⁻¹, and that vibration's kinetic energy is 53% As, 36% Zn and 11% Sn."], "on_the_method": {"caveats": ["This tool's values are printed only as calculated, and are too unsure to count as results.", "In r²SCAN, whose gaps are usually too narrow, the least direct gap is only 0.33 eV, so the index and the figures that follow from it may be too large."]}}, "run_times": {"this_calculation": ["Our DFT code, r²SCAN DFPT Γ-point phonons, permittivity and Born charges with their ground state (8 atoms, 200 k-points, 7,488-point non-uniform k-mesh for the field's response in a reduced basis): 27 min on 32 vCPUs (AMD EPYC).", "Our DFT code, r²SCAN DFPT permittivity and Born charges with their ground state (8 atoms, 800 k-points, 13,600-point non-uniform k-mesh for the field's response in a reduced basis): 1.8 h on 32 vCPUs (AMD EPYC).", "Together these used 72 vCPU-hours."]}}